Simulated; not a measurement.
{"formula": "Ba3ZnSb2O9", "space_group": "P-3m1", "property": "electric field gradients and quadrupole couplings", "method": {"name": "r²SCAN", "program": "dft", "known_error": "In our tests on 74 crystals, 83 quadrupole couplings of various elements lay typically 10% from the measured ones, and within 25% four times in five, though small ones can be far off."}, "notes": ["The gradients are for atoms at rest. Vzz is the tensor's principal value of largest size. A coupling is the size of eQVzz/h, for the isotope's tabulated quadrupole moment Q (Stone, IAEA, INDC(NDS)-0833, 2021). A site's number counts its element's sites in the structure's order.", "Spin–orbit coupling is left out, which can move the gradients at and beside Sb. In our tests it moved some heavy elements' by next to nothing, and Bi's in Bi₂Se₃ by over half.", "The remaining notes are on the crystal's structure and ground state.", "The gap of an oxide of Zn, Cd, In or tetravalent Sn in r²SCAN is often half the real one."], "values": {"sites": {"Ba1": {"Vzz_1e21_V_per_m2": -5.12, "asymmetry": 0.0, "isotope": "137Ba", "quadrupole_coupling_size_MHz": 29.2, "highest_NQR_line_MHz": 14.6}, "Ba2": {"Vzz_1e21_V_per_m2": 3.13, "asymmetry": 0.0, "isotope": "137Ba", "quadrupole_coupling_size_MHz": 17.8, "highest_NQR_line_MHz": 8.92}, "Zn": {"Vzz_1e21_V_per_m2": -0.68, "asymmetry": 0.0, "isotope": "67Zn", "quadrupole_coupling_size_MHz": 2.0, "highest_NQR_line_MHz": 0.601}, "Sb": {"Vzz_1e21_V_per_m2": 5.15, "asymmetry": 0.0, "Vzz_axis": "along c", "isotope": "121Sb", "quadrupole_coupling_size_MHz": 67.7, "highest_NQR_line_MHz": 20.3}, "O1": {"Vzz_1e21_V_per_m2": 13.7, "asymmetry": 0.01, "isotope": "17O", "quadrupole_coupling_size_MHz": 8.5, "highest_NQR_line_MHz": 2.55}, "O2": {"Vzz_1e21_V_per_m2": 11.3, "asymmetry": 0.01, "isotope": "17O", "quadrupole_coupling_size_MHz": 6.99, "highest_NQR_line_MHz": 2.1}}}, "structure": {"cell": {"a": 5.778, "c": 7.109}, "sites": [["Ba", "1a", 0, 0, 0], ["Ba", "2d", "1/3", "2/3", 0.3443], ["Zn", "1b", 0, 0, 0.5], ["Sb", "2d", "1/3", "2/3", 0.828], ["O", "3e", 0.5, 0, 0], ["O", "6i", 0.1707, 0.8293, 0.6772]], "relaxed_in": "r²SCAN", "starting_structure": "a calculated one from the Open Quantum Materials Database"}, "ground_state": {"method": "r²SCAN", "program": "dft", "energy_above_hull_meV_per_atom": 0, "magnetic_order": "none"}, "notes_on_the_results": {"notes": ["By Löwdin's projections, Sb's p orbital along the axis of Vzz holds 0.59 electrons, and the two across it 0.60 each on average. These counts move charge from anions to cations, so they compare only between sites with like neighbours, and to about 0.03 electron. In our tests an imbalance of under 0.2 electron followed the gradient poorly."]}, "run_times": {"this_property": ["r²SCAN single point with electric field gradients (15 atoms, 243 k-points): 15 s on 4 vCPUs (AMD EPYC).", "r²SCAN single point (15 atoms, 243 k-points): 19 s on 4 vCPUs (AMD EPYC).", "Together these used 2.3 vCPU-minutes."]}}